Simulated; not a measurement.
{"formula": "Y2Ru3Si5", "space_group": "P4/mnc", "property": "electric field gradients and quadrupole couplings", "method": {"name": "r²SCAN", "program": "dft", "known_error": "In our tests on 74 crystals, 83 quadrupole couplings of various elements lay typically 10% from the measured ones, and within 25% four times in five, though small ones can be far off."}, "notes": ["The gradients are for atoms at rest. Vzz is the tensor's principal value of largest size. A coupling is the size of eQVzz/h, for the isotope's tabulated quadrupole moment Q (Stone, IAEA, INDC(NDS)-0833, 2021). A site's number counts its element's sites in the structure's order."], "caution": "Some of these results are doubtful; see the notes after them.", "structure": {"cell": {"a": 10.693, "c": 5.615}, "sites": [["Y", "8h", 0.0723, 0.2361, 0], ["Ru", "4d", 0, 0.5, 0.25], ["Ru", "8h", 0.3549, 0.625, 0], ["Si", "4e", 0, 0, 0.2586], ["Si", "8g", 0.1732, 0.6732, 0.25], ["Si", "8h", 0.1798, 0.4769, 0]], "relaxed_in": "r²SCAN", "starting_structure": "a guess, made by putting other elements into another crystal's structure, and relaxing or resizing it with learned potentials"}, "values": {"sites": {"Y": {"Vzz_1e21_V_per_m2": 4.87, "asymmetry": 0.38}, "Ru1": {"Vzz_1e21_V_per_m2": 3.74, "asymmetry": 0.88, "Vzz_axis": "at right angles to c (towards a neighbouring Si)", "isotope": "101Ru", "quadrupole_coupling_size_MHz": 41.5, "highest_NQR_line_MHz": 11.2}, "Ru2": {"Vzz_1e21_V_per_m2": -2.19, "asymmetry": 0.57, "Vzz_axis": "at right angles to c (towards a neighbouring Si)", "isotope": "101Ru", "quadrupole_coupling_size_MHz": 24.4, "highest_NQR_line_MHz": 6.92}, "Si1": {"Vzz_1e21_V_per_m2": 3.62, "asymmetry": 0.0}, "Si2": {"Vzz_1e21_V_per_m2": 4.38, "asymmetry": 0.41}, "Si3": {"Vzz_1e21_V_per_m2": -4.72, "asymmetry": 0.35}}}, "ground_state": {"method": "r²SCAN", "program": "dft", "energy_above_hull_meV_per_atom": 0, "magnetic_order": "none"}, "notes_on_the_results": {"notes": ["By Löwdin's projections, Ru1's d orbitals hold 7.52 electrons, and dxy + dx²−y² − (dxz + dyz)/2 − dz² is +0.07, with z along the axis of Vzz; Ru2's d orbitals hold 7.54 electrons, and dxy + dx²−y² − (dxz + dyz)/2 − dz² is +0.03, with z along the axis of Vzz. These counts move charge from anions to cations, so they compare only between sites with like neighbours, and to about 0.03 electron. A positive imbalance makes Vzz more positive, but uneven p orbitals, which aren't counted, often outweigh it.", "At Y, Si1, Si2 and Si3, a coarser mesh of k-points may change the gradient by up to a quarter, or by 0.04 × 10²¹ V/m² where it is small.", "Where the asymmetry is near 1, Vzz's sign and axis say little.", "The remaining notes are on the crystal's structure and ground state.", "Learned potentials relaxed some other structures of this formula and put them higher, and DFT didn't calculate them, so one may still be lower."]}, "run_times": {"this_property": ["r²SCAN single point with electric field gradients, 2 runs (40 atoms): 21 s (80 k-points) and 28 s (160 k-points) on 16 vCPUs (Intel Xeon).", "r²SCAN single point (40 atoms, 160 k-points): 84 s on 16 vCPUs (Intel Xeon).", "Together these used 35 vCPU-minutes."]}}